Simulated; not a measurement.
{"series": "Core levels of the products of the adsorption of compounds of Al on bare GaN(10-10)", "what_changes": "the ligands", "about": "These values are gathered from the members' own records, and the series may have further members that aren't given here. A pair of members is compared in the methods that have both. The methods disagree on it if two put it in opposite orders, each by more than any stated margin, and it's otherwise too close to tell if one is within that margin. Signs are counted likewise. A percentage is null where the mean size is within the margin. Agreement between methods doesn't show that they're right.", "quantities": [{"quantity": "Al 2p3/2 binding energy from the clean face's vacuum level, in eV", "methods_and_checks": ["Plane-wave PAW DFT in VASP 6.6.1, as the difference of total energies with and without a core hole, corrected on a surface for the hole's periodic images. Each functional takes the same structure, which r²SCAN+rVV10 in our DFT code relaxed, mostly from a learned potential's proposal. Each element's binding energies are tied to one measured line, so the functionals' agreement on their size shows little, and it's their changes between members that test them. The runs have a frozen core, and on our test molecules r²SCAN's 2p shifts of Al, Si, P and S were on average 6 to 7% larger than all-electron PySCF's, by up to 0.6 eV, and some metals' were off by as large a share or more. A small shift whose initial- and final-state parts nearly cancel can be off by a larger one. A member with unlike atoms of an element gives the sort that its note names. Unless the quantity names an element, that atom can be of another element from one member to the next, as the one that binds comes first. Outside metals each face has its own zero, its vacuum level, so a change of binding energy between faces includes that of their potentials, and spectra wouldn't show it as it stands. Members can differ in their site and coverage, and their own records have the known errors."], "members": [{"member": "AlCl3", "note": "2p3/2 of Al in AlCl2, bonded to 2 Cl, and to 2 N and Ga of the surface; its sort is unchecked against measurements", "r²SCAN": 79.77, "HSE06": 79.67, "PBEsol": 79.57}, {"member": "AlMe2Cl", "note": "2p3/2 of Al in CH3AlCl, bonded to C and Cl, and to 2 N and Ga of the surface; its sort is unchecked against measurements", "r²SCAN": 78.9, "HSE06": 78.8, "PBEsol": 78.79}, {"member": "AlMe3", "note": "2p3/2 of Al in CH3Al, bonded to C, and to 2 N and Ga of the surface; its sort is unchecked against measurements", "r²SCAN": 79.22, "HSE06": 79.17, "PBEsol": 79.12}, {"member": "AlMe2(OiPr)", "note": "2p3/2 of Al in C4H10AlO, bonded to O and C, and to 2 N and Ga of the surface; its sort is unchecked against measurements", "r²SCAN": 78.92, "HSE06": 78.83, "PBEsol": 78.81}, {"member": "AlEt3", "note": "2p3/2 of Al in C2H5Al, bonded to C, and to 2 N and Ga of the surface; its sort is unchecked against measurements", "r²SCAN": 79.12, "HSE06": 79.07, "PBEsol": 79.01}], "agreement": {"margin": 0.1, "all methods": {"on_each_member's_sign": {"agree": 5, "disagree": 0}, "on_each_pair's_order": {"agree": 8, "disagree": 0, "too_close_to_tell": 2}}, "HSE06 against r²SCAN": {"on_each_member's_sign": {"agree": 5, "disagree": 0}, "on_each_pair's_order": {"agree": 8, "disagree": 0, "too_close_to_tell": 2}, "mean_difference": -0.078, "mean_absolute_difference_as_percent_of_the_mean_size": 0.1, "mean_absolute_difference_in_changes_between_members_as_percent_of_their_mean_size": 7.4}, "PBEsol against r²SCAN": {"on_each_member's_sign": {"agree": 5, "disagree": 0}, "on_each_pair's_order": {"agree": 8, "disagree": 0, "too_close_to_tell": 2}, "mean_difference": -0.126, "mean_absolute_difference_as_percent_of_the_mean_size": 0.2, "mean_absolute_difference_in_changes_between_members_as_percent_of_their_mean_size": 9.8}}}, {"quantity": "shift of the named atom's line from the free molecule's, in eV", "methods_and_checks": ["Plane-wave PAW DFT in VASP 6.6.1, as the difference of total energies with and without a core hole, corrected on a surface for the hole's periodic images. Each functional takes the same structure, which r²SCAN+rVV10 in our DFT code relaxed, mostly from a learned potential's proposal. Each element's binding energies are tied to one measured line, so the functionals' agreement on their size shows little, and it's their changes between members that test them. The runs have a frozen core, and on our test molecules r²SCAN's 2p shifts of Al, Si, P and S were on average 6 to 7% larger than all-electron PySCF's, by up to 0.6 eV, and some metals' were off by as large a share or more. A small shift whose initial- and final-state parts nearly cancel can be off by a larger one. A member with unlike atoms of an element gives the sort that its note names. Unless the quantity names an element, that atom can be of another element from one member to the next, as the one that binds comes first. Outside metals each face has its own zero, its vacuum level, so a change of binding energy between faces includes that of their potentials, and spectra wouldn't show it as it stands. Members can differ in their site and coverage, and their own records have the known errors."], "members": [{"member": "AlCl3", "note": "2p3/2 of Al in AlCl2, bonded to 2 Cl, and to 2 N and Ga of the surface; counted from free AlCl3's Al bonded to 3 Cl; its sort is unchecked against measurements", "r²SCAN": -2.87, "HSE06": -2.96, "PBEsol": -2.84}, {"member": "AlMe2Cl", "note": "2p3/2 of Al in CH3AlCl, bonded to C and Cl, and to 2 N and Ga of the surface; counted from free AlMe2Cl's Al bonded to 2 C and Cl; its sort is unchecked against measurements", "r²SCAN": -1.55, "HSE06": -1.63, "PBEsol": -1.58}, {"member": "AlMe3", "note": "2p3/2 of Al in CH3Al, bonded to C, and to 2 N and Ga of the surface; counted from free AlMe3's Al bonded to 3 C; its sort is unchecked against measurements", "r²SCAN": -0.12, "HSE06": -0.13, "PBEsol": -0.2}, {"member": "AlMe2(OiPr)", "note": "2p3/2 of Al in C4H10AlO, bonded to O and C, and to 2 N and Ga of the surface; counted from free AlMe2(OiPr)'s Al bonded to O and 2 C; its sort is unchecked against measurements", "r²SCAN": -0.52, "HSE06": -0.6, "PBEsol": -0.57}, {"member": "AlEt3", "note": "2p3/2 of Al in C2H5Al, bonded to C, and to 2 N and Ga of the surface; counted from free AlEt3's Al bonded to 3 C; its sort is unchecked against measurements", "r²SCAN": 0.22, "HSE06": 0.2, "PBEsol": 0.13}], "agreement": {"margin": 0.1, "all methods": {"on_each_member's_sign": {"agree": 5, "disagree": 0}, "on_each_pair's_order": {"agree": 10, "disagree": 0}}, "HSE06 against r²SCAN": {"on_each_member's_sign": {"agree": 5, "disagree": 0}, "on_each_pair's_order": {"agree": 10, "disagree": 0}, "mean_difference": -0.056, "mean_absolute_difference_as_percent_of_the_mean_size": 5.3, "mean_absolute_difference_in_changes_between_members_as_percent_of_their_mean_size": 2.9}, "PBEsol against r²SCAN": {"on_each_member's_sign": {"agree": 5, "disagree": 0}, "on_each_pair's_order": {"agree": 10, "disagree": 0}, "mean_difference": -0.044, "mean_absolute_difference_as_percent_of_the_mean_size": 5.3, "mean_absolute_difference_in_changes_between_members_as_percent_of_their_mean_size": 3.8}}}, {"quantity": "Cl 2p3/2 binding energy from the clean face's vacuum level, in eV", "methods_and_checks": ["Plane-wave PAW DFT in VASP 6.6.1, as the difference of total energies with and without a core hole, corrected on a surface for the hole's periodic images. Each functional takes the same structure, which r²SCAN+rVV10 in our DFT code relaxed, mostly from a learned potential's proposal. Each element's binding energies are tied to one measured line, so the functionals' agreement on their size shows little, and it's their changes between members that test them. The runs have a frozen core, and on our test molecules r²SCAN's 2p shifts of Al, Si, P and S were on average 6 to 7% larger than all-electron PySCF's, by up to 0.6 eV, and some metals' were off by as large a share or more. A small shift whose initial- and final-state parts nearly cancel can be off by a larger one. A member with unlike atoms of an element gives the sort that its note names. Unless the quantity names an element, that atom can be of another element from one member to the next, as the one that binds comes first. Outside metals each face has its own zero, its vacuum level, so a change of binding energy between faces includes that of their potentials, and spectra wouldn't show it as it stands. Members can differ in their site and coverage, and their own records have the known errors."], "members": [{"member": "AlCl3", "note": "2p3/2 of Cl, bonded to Ga of the surface; its sort is unchecked against measurements", "r²SCAN": 203.06, "HSE06": 202.98, "PBEsol": 203.13}, {"member": "AlMe2Cl", "note": "2p3/2 of Cl in CH3AlCl, bonded to Al, and to Ga of the surface; its sort is unchecked against measurements", "r²SCAN": 204.48, "HSE06": 204.42, "PBEsol": 204.47}], "agreement": {"margin": 0.1, "all methods": {"on_each_member's_sign": {"agree": 2, "disagree": 0}, "on_each_pair's_order": {"agree": 1, "disagree": 0}}, "HSE06 against r²SCAN": {"on_each_member's_sign": {"agree": 2, "disagree": 0}, "on_each_pair's_order": {"agree": 1, "disagree": 0}, "mean_difference": -0.07, "mean_absolute_difference_as_percent_of_the_mean_size": 0.0, "mean_absolute_difference_in_changes_between_members_as_percent_of_their_mean_size": 1.4}, "PBEsol against r²SCAN": {"on_each_member's_sign": {"agree": 2, "disagree": 0}, "on_each_pair's_order": {"agree": 1, "disagree": 0}, "mean_difference": 0.03, "mean_absolute_difference_as_percent_of_the_mean_size": 0.0, "mean_absolute_difference_in_changes_between_members_as_percent_of_their_mean_size": 5.6}}}, {"quantity": "shift from the substrate's own line, of a surface atom that the species has changed, in eV", "methods_and_checks": ["Plane-wave PAW DFT in VASP 6.6.1, as the difference of total energies with and without a core hole, corrected on a surface for the hole's periodic images. Each functional takes the same structure, which r²SCAN+rVV10 in our DFT code relaxed, mostly from a learned potential's proposal. Each element's binding energies are tied to one measured line, so the functionals' agreement on their size shows little, and it's their changes between members that test them. The runs have a frozen core, and on our test molecules r²SCAN's 2p shifts of Al, Si, P and S were on average 6 to 7% larger than all-electron PySCF's, by up to 0.6 eV, and some metals' were off by as large a share or more. A small shift whose initial- and final-state parts nearly cancel can be off by a larger one. A member with unlike atoms of an element gives the sort that its note names. Unless the quantity names an element, that atom can be of another element from one member to the next, as the one that binds comes first. Outside metals each face has its own zero, its vacuum level, so a change of binding energy between faces includes that of their potentials, and spectra wouldn't show it as it stands. Members can differ in their site and coverage, and their own records have the known errors."], "members": [{"member": "AlCl3", "note": "2p3/2 of surface Ga bonded to 3 N, and to Cl of the species; the mean of 1 at 0.58 and 1 at 1.01 in r²SCAN; its sort is unchecked against measurements", "r²SCAN": 0.8, "HSE06": 0.84, "PBEsol": 0.73}, {"member": "AlMe2Cl", "note": "2p3/2 of surface Ga bonded to 3 N, and to C of the species; its sort is unchecked against measurements", "r²SCAN": 0.03, "HSE06": 0.03, "PBEsol": 0.02}, {"member": "AlMe3", "note": "2p3/2 of surface Ga bonded to 3 N, and to C of the species; its sort is unchecked against measurements", "r²SCAN": 0.03, "HSE06": 0.03, "PBEsol": 0.03}, {"member": "AlMe2(OiPr)", "note": "2p3/2 of surface Ga bonded to 3 N, and to C of the species; its sort is unchecked against measurements", "r²SCAN": -0.05, "HSE06": -0.05, "PBEsol": -0.05}, {"member": "AlEt3", "note": "2p3/2 of surface Ga bonded to 3 N, and to C of the species; its sort is unchecked against measurements", "r²SCAN": -0.02, "HSE06": -0.02, "PBEsol": -0.03}], "agreement": {"margin": 0.1, "all methods": {"on_each_member's_sign": {"agree": 1, "disagree": 0, "too_close_to_tell": 4}, "on_each_pair's_order": {"agree": 4, "disagree": 0, "too_close_to_tell": 6}}, "HSE06 against r²SCAN": {"on_each_member's_sign": {"agree": 1, "disagree": 0, "too_close_to_tell": 4}, "on_each_pair's_order": {"agree": 4, "disagree": 0, "too_close_to_tell": 6}, "mean_difference": 0.008, "mean_absolute_difference_as_percent_of_the_mean_size": 4.3, "mean_absolute_difference_in_changes_between_members_as_percent_of_their_mean_size": 4.6}, "PBEsol against r²SCAN": {"on_each_member's_sign": {"agree": 1, "disagree": 0, "too_close_to_tell": 4}, "on_each_pair's_order": {"agree": 4, "disagree": 0, "too_close_to_tell": 6}, "mean_difference": -0.018, "mean_absolute_difference_as_percent_of_the_mean_size": 9.7, "mean_absolute_difference_in_changes_between_members_as_percent_of_their_mean_size": 8.6}}}, {"quantity": "C 1s binding energy from the clean face's vacuum level, in eV", "methods_and_checks": ["Plane-wave PAW DFT in VASP 6.6.1, as the difference of total energies with and without a core hole, corrected on a surface for the hole's periodic images. Each functional takes the same structure, which r²SCAN+rVV10 in our DFT code relaxed, mostly from a learned potential's proposal. Each element's binding energies are tied to one measured line, so the functionals' agreement on their size shows little, and it's their changes between members that test them. The runs have a frozen core, and on our test molecules r²SCAN's 2p shifts of Al, Si, P and S were on average 6 to 7% larger than all-electron PySCF's, by up to 0.6 eV, and some metals' were off by as large a share or more. A small shift whose initial- and final-state parts nearly cancel can be off by a larger one. A member with unlike atoms of an element gives the sort that its note names. Unless the quantity names an element, that atom can be of another element from one member to the next, as the one that binds comes first. Outside metals each face has its own zero, its vacuum level, so a change of binding energy between faces includes that of their potentials, and spectra wouldn't show it as it stands. Members can differ in their site and coverage, and their own records have the known errors."], "members": [{"member": "AlMe2Cl", "note": "1s of C in CH3, bonded to 3 H, and to Ga of the surface; its sort is unchecked against measurements", "r²SCAN": 288.08, "HSE06": 288.02, "PBEsol": 288.21}, {"member": "AlMe3", "note": "1s of C in CH3, bonded to 3 H, and to Ga of the surface; its sort is unchecked against measurements", "r²SCAN": 288.4, "HSE06": 288.35, "PBEsol": 288.52}, {"member": "AlMe2(OiPr)", "note": "1s of C in CH3, bonded to 3 H, and to Ga of the surface; its sort is unchecked against measurements", "r²SCAN": 288.28, "HSE06": 288.23, "PBEsol": 288.39}, {"member": "AlEt3", "note": "1s of C in C2H5, bonded to 2 H and C, and to Ga of the surface; its sort is unchecked against measurements", "r²SCAN": 288.61, "HSE06": 288.56, "PBEsol": 288.74}], "agreement": {"margin": 0.1, "all methods": {"on_each_member's_sign": {"agree": 4, "disagree": 0}, "on_each_pair's_order": {"agree": 6, "disagree": 0}}, "HSE06 against r²SCAN": {"on_each_member's_sign": {"agree": 4, "disagree": 0}, "on_each_pair's_order": {"agree": 6, "disagree": 0}, "mean_difference": -0.0525, "mean_absolute_difference_as_percent_of_the_mean_size": 0.0, "mean_absolute_difference_in_changes_between_members_as_percent_of_their_mean_size": 1.8}, "PBEsol against r²SCAN": {"on_each_member's_sign": {"agree": 4, "disagree": 0}, "on_each_pair's_order": {"agree": 6, "disagree": 0}, "mean_difference": 0.123, "mean_absolute_difference_as_percent_of_the_mean_size": 0.0, "mean_absolute_difference_in_changes_between_members_as_percent_of_their_mean_size": 4.1}}}]}